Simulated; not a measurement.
{"formula": "InSe3", "space_group": "P1", "property": "surface energy and band edges", "of": {"face": "(0 1 1)", "terminations": ["0.5 Se (out of 2 Se), with Se at 1.72 Å beneath it as cut", "1.5 Se (out of 2 Se), with Se at 1.06 Å beneath it as cut"]}, "method": {"name": "r²SCAN+rVV10 on a slab, with HSE06 for the band edges that are marked so", "program": "dft", "known_error": "We haven't tested such a face's values against measurement."}, "notes": ["Layers, chains or molecules can stay where the learned potential left them, with forces under the limit, so the outer atoms' moves are unsure.", "The cut shares one plane's atoms unevenly between the two sides, and a face that ends in a whole plane can have very different values.", "The cut breaks 2.7 Se–Se (2.39 to 2.40 Å) bonds per nm², for the two new faces together.", "The slab's two sides differ, so its energy and stress are their means, and any pair of numbers is in the order of the terminations.", "The slab is bare and stoichiometric. A learned potential (PET-OMat) chose its cut and starting positions, from which r²SCAN+rVV10 relaxed it, with its middle held. A reconstruction may have been missed."], "caution": "The crystal's structure or ground state is in some doubt; see the notes after the results.", "values": {"mean_surface_energy_J_per_m2": 0.18, "ionisation_energy_eV": null, "electron_affinity_eV": null, "mean_tensile_surface_stress_averaged_over_directions_N_per_m": 0.1, "outer_atoms_move_out_from_slab_middle_A": [{"Se": -0.5}, {"Se": {"least": -0.5, "greatest": -0.08}}]}, "structure": {"cell": {"a": 4.08, "b": 6.962, "c": 8.953, "alpha": 69.69, "beta": 78.94, "gamma": 77.81}, "sites": [["In", "1a", 0, 0, 0], ["In", "1a", 0.4384, 0.7102, 0.3878], ["Se", "1a", 0.03, 0.6368, 0.2178], ["Se", "1a", 0.0359, 0.0206, 0.7051], ["Se", "1a", 0.2864, 0.4695, 0.6763], ["Se", "1a", 0.3289, 0.1021, 0.3473], ["Se", "1a", 0.3964, 0.2156, 0.0603], ["Se", "1a", 0.8138, 0.7211, 0.724]], "relaxed_in": "r²SCAN+rVV10", "starting_structure": "a calculated one from the Alexandria database", "slab": {"atoms": 64, "thickness_A": 24.5, "surface_cell": {"a": 8.16, "b": 9.24, "gamma": 91.5}}}, "ground_state": {"method": "r²SCAN+rVV10", "program": "dft", "energy_above_hull_meV_per_atom": 63, "magnetic_order": "none"}, "notes_on_the_results": {"notes": ["Once relaxed, the slab seems to have an electric field inside, which tilts its levels from one face to the other. So its levels are unreliable, and aren't given as values.", "Relaxing forms new Se–Se bonds of 2.35 Å in place of severed ones.", "The remaining notes are on the crystal's structure and ground state.", "At its size, the gap in r²SCAN+rVV10 is typically 20 to 40% too narrow, by our tests, and can be under half the real one."]}, "run_times": {"this_property": ["The learned potential PET-OMat, first guess at the structure, which DFT may not use (8 atoms): 14 s on 4 vCPUs (AMD EPYC).", "The learned potential PET-OMat, screening and relaxations of candidate slabs, 2 runs (at most 128 atoms): 1.7 min (1 face) and 5.5 min (13 faces) on 16 vCPUs (AMD EPYC).", "r²SCAN+rVV10 single point, 9 runs: from 9 s (16 atoms, 36 k-points) to 3.5 min (64 atoms, 42 k-points, cell with vacuum) on 16 vCPUs (AMD EPYC), summing to 10 min.", "r²SCAN+rVV10 single point (8 atoms, 60 k-points): 10 s on 4 vCPUs (AMD EPYC).", "r²SCAN+rVV10 relaxation in a fixed cell, 2 runs (cell with vacuum): 68 s (48 atoms, 4 k-points, 8 steps) and 3.4 min (64 atoms, 9 k-points, 9 steps) on 16 vCPUs (AMD EPYC).", "r²SCAN+rVV10 single point with band energies (64 atoms, 16 k-points, bands at 17 k-points, cell with vacuum): 2.9 min on 16 vCPUs (AMD EPYC).", "r²SCAN+rVV10 single point with band energies, 2 runs (8 atoms, bands at 1 k-point): 7 s (30 k-points) and 14 s (84 k-points) on 4 vCPUs (AMD EPYC).", "HSE06 single point with band energies (8 atoms, 84 k-points, bands at 5 k-points): 49 s on 16 vCPUs (AMD EPYC).", "HSE06 single point (48 atoms, 4 k-points, cell with vacuum): 2.3 min on 16 vCPUs (AMD EPYC).", "Together these used 7.5 vCPU-hours.", "These runs were for 2 cuts of its faces together."]}}